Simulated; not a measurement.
{"material": "FeAl on 4H-SiC(000-1)", "family": "contacts to silicon carbide", "design": {"semiconductor": "4H-SiC", "face": "(000-1)", "contact": "FeAl"}, "method": "Our DFT code. The contact is strained by up to 7% to fit the semiconductor's face, in up to eight orientations. For each, the learned potential PET-MAD searches where the two crystals end and how their outer atoms lie. Cells are ranked by its interface energy plus its energy for straining 1 nm of the contact. The lowest four, of those within 0.4 J/m² of the lowest, are relaxed in r²SCAN with PAW at 480 eV. Each alternates semiconductor and contact, with no vacuum and two interfaces, which are searched separately. Unless the face is polar, its barrier is the mean of the two. The electrostatic potential in the semiconductor's middle places the bulk's HSE06 band edges against r²SCAN's Fermi level, and the result is the mean over the cells. A cell's k-mesh is shifted to leave out the zone's centre and its other high-symmetry points, so that r²SCAN's narrow gap holds the Fermi level back less. VASP supplied the edges' small steps from the k-mesh to the true extrema, and the valence edge's rise by spin–orbit coupling.", "check_against_measurements": {"summary": "This method failed its comparison with measurements on such contacts. Against 8 published barriers of cleanly laid or reacted contacts on bare 6H-SiC, it was 0.39 eV off (root mean square), and 0.18 eV too high on average. Seven more, on oxygen-covered 3C-SiC, were 0.71 eV too low. Over all 15, the difference between two contacts was 0.51 eV off, which is worse than the 0.41 eV of predicting none, and had the right sign in only 12 of 23 pairs that differ by 0.2 eV or more. Most compounds, and interface energies, are unchecked. The calculated gaps are 0.11 to 0.14 eV under the measured ones in Hara's thesis (Kyoto University). So these values are this method's, and aren't known to be a real contact's.", "properties": {}}, "no_result": "1 of its 1 cells gave no result, as their electrons didn't reach self-consistency, their distances or energies were impossible, or their runs were lost.", "run_times": ["structure search with the learned potential PET-MAD (166 atoms): 737 s on 16 vCPUs (AMD EPYC)."]}